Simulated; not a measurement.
{"formula": "PbTiO3", "space_group": "P4mm", "property": "a dopant's or impurity's charge states, levels and formation energy", "of": {"defect": "Zn on Ti's site"}, "series": ["Guests on Ti's site in PbTiO3 (P4mm)", "Zn on Ti's site in different crystals"], "results": {"r²SCAN": {"method": {"name": "r²SCAN supercell at one k-point, searched from several starting structures in PBEsol, corrected for its size, and set against HSE06's band edges, with the energies of the states that are stable or nearly so from a larger supercell of 115 atoms", "program": "VASP 6.6.1 for the supercells and the alignment of the band edges, and our DFT code for the host's permittivities, gap in HSE06 and competing phases, with our own scripts for the search, the relaxations and the size correction", "known_error": "As it's run here, against 16 measured levels of s and p elements on a site (12 in Si or Ge), this method was 0.09 eV off on average, or 7% of the gap (34% at worst), where guessing mid-gap is 31% off. That passed our mark. It gave no value for 2 more. The tests of the method as it's run here weren't blind: the calculation, and our rules for which values count, were refined after results on those cases had been seen, though nothing was fitted to them. Localised holes have come out as much as 0.8 eV too deep, which for Zn in Ga₂O₃ was 108% of the measured depth. Formation energies were checked only for 8 interstitial 3d metals in Si, and were 0.43 eV (16%) from measured ones on average, and mostly too low.", "formation_energies": "They are VASP's, all raised by 0.06 eV, which is our DFT code's difference from it on single points at a charge of −2, each with its own elements. That is because VASP's PAW files here are lighter."}, "values": {"host_band_gap_in_HSE06_eV": 3.06, "stable_charges": [0, -1, -2], "further_charges_may_be_stable": true, "transition_levels": [{"charges": "0/-1", "above_valence_band_eV": null, "below_conduction_band_eV": null}, {"charges": "-1/-2", "rests_on": "the carrier's orbital in the distorted cell without it, which avoids self-interaction", "above_valence_band_eV": 0.26, "below_conduction_band_eV": 2.8}], "formation_energy_with_fermi_level_at_valence_band_top_eV": {"0": null, "-1": 2.57, "-2": 2.83}, "formation_energy_with_fermi_level_in_mid_gap_eV": -0.23, "growth_for_these_energies": {"favours_the_defect": "most", "chemical_potentials_from_elements_at_0_K_eV": {"Zn": -2.18, "Ti": -8.05}, "in_equilibrium_with": ["O₂ gas at 1000 K and 1 bar", "solid PbO from the Materials Project", "solid ZnO from the Materials Project"]}, "unpaired_electrons": {"-1": 1, "-2": 0}}, "bader_charges": {"method": "Bader's partition of r²SCAN's density in our DFT code, on VASP's structures and spins, in units of e. They are usually much smaller than formal charges.", "by_the_cell's_charge": {"−2": {"guest": 1.35, "atom_that_it_replaces": 2.28, "nearest_neighbours": [{"element": "O", "count": 5, "mean_charge": -1.27, "in_the_perfect_crystal": -1.25}]}}}, "second_code": {"method": "Our DFT code repeated the stable states in r²SCAN as single points on VASP's structures and spins, with its own PAW files and its own energies of the elements. It then searched each for a lower electronic state, with the spin free and the atoms held. The structures, the band edges, any change in a larger supercell and any hydrogen-like estimate are taken from the first calculation, so those aren't checked. For a localised carrier only the closed shell at its structure was repeated, since its energy is taken from that.", "levels_above_valence_band": {"(−1/−2)": {"VASP_eV": 0.26, "dft_eV": 0.26, "difference_as_percent_of_the_gap": 0.2}}, "formation_energy_from_the_elements_in_mid_gap": {"VASP_eV": 5.58, "dft_eV": 5.64, "difference_as_percent": 1.1}, "search_by_charge": {"−2": "It found no state more than 0.05 eV lower."}}}, "HSE06": {"method": {"name": "HSE06 supercell at one k-point, with the atoms relaxed from where r²SCAN left them after a search in PBEsol, and corrected for its size, with r²SCAN's changes of energy in a larger supercell of 115 atoms", "program": "Our DFT code, after the semilocal runs in VASP 6.6.1, with our own scripts for the search, the relaxations and the size correction", "known_error": "As it's run here, against 18 measured levels of s and p elements on a site (13 in Si or Ge), this method was 0.08 eV off on average, or 9% of the gap (36% at worst), and mostly too high, where guessing mid-gap is 32% off. That passed our mark. The tests of the method as it's run here weren't blind: the calculation, and our rules for which values count, were refined after results on those cases had been seen, though nothing was fitted to them. It usually binds a localised hole less deeply than the study in r²SCAN does."}, "values": {"host_band_gap_eV": 3.12, "stable_charges": null, "transition_levels": [{"charges": "0/-2", "above_valence_band_eV": null, "below_conduction_band_eV": null}]}}, "DD-RSH-CAM": {"method": {"name": "DD-RSH-CAM supercell at one k-point, with the atoms relaxed from where r²SCAN left them after a search in PBEsol, and corrected for its size, with r²SCAN's changes of energy in a larger supercell of 115 atoms", "program": "Our DFT code, after the semilocal runs in VASP 6.6.1, with our own scripts for the search, the relaxations and the size correction", "known_error": "As it's run here, against 16 measured levels of s and p elements on a site (13 in Si or Ge), this method was 0.10 eV off on average, or 10% of the gap (42% at worst), and mostly too high, where guessing mid-gap is 31% off. That passed our mark. It gave no value for 2 more. The tests of the method as it's run here weren't blind: the calculation, and our rules for which values count, were refined after results on those cases had been seen, though nothing was fitted to them. Localised holes have come out over 1 eV too deep, which for Li in MgO is over 150% of the measured depth."}, "values": {"host_band_gap_eV": 3.86, "stable_charges": [0, -1, -2], "further_charges_may_be_stable": true, "transition_levels": [{"charges": "0/-1", "below_conduction_band_eV": 3.4}, {"charges": "-1/-2", "above_valence_band_eV": 0.59, "below_conduction_band_eV": 3.27}], "capture_of_a_carrier": {"charge_before": -1, "captures": "electron", "zero_phonon_line_eV": 3.27, "relaxation_energy_eV": 0.96, "mean_phonon_energy_meV": 40, "huang_rhys_factor": 23.9, "classical_barrier_to_nonradiative_capture_eV": 1.39, "emission_peak_if_radiative_eV": 2.31, "emission_width_at_300_K_eV": 0.57}}}}, "formation_energy_from_the_elements_in_mid_gap": {"about": "The guest comes from its element at 0 K, and any atom that it replaces returns to its own, so no compound limits their chemical potentials. The Fermi level is in the middle of HSE06's gap, and each method has its own lowest charge there. The elements have r²SCAN's structures and magnetic orders in each method, but for weak moments and moves worth under 0.05 eV, and any change that r²SCAN found in a larger supercell is added in each. Unless it's noted otherwise, the r²SCAN and rev-vdW-DF2 values are VASP's, shifted by our DFT code's difference from it on single points in r²SCAN. The HSE06 value comes from the same code and supercells as its levels, with no dispersion forces. The rev-vdW-DF2 value comes from single points in VASP on r²SCAN's structures and spins, at each charge within 0.5 eV of the lowest in r²SCAN. HSE06's and rev-vdW-DF2's formation energies haven't been checked against measurements. HSE06's value rests on elemental Ti, and a hybrid is poorly suited to a metal with partly filled d bands.", "r²SCAN": {"program": "VASP, shifted towards our DFT code", "charge": -2, "energy_eV": 5.64}, "HSE06": {"program": "our DFT code", "charge": -2, "energy_eV": 5.73, "by_charge_with_fermi_level_at_valence_band_top_eV": {"−2": 8.84}}, "rev-vdW-DF2": {"program": "VASP, shifted towards our DFT code", "charge": -2, "energy_eV": 5.38}, "agreement": {"on_the_sign": "they agree", "spread_eV": 0.35, "spread_as_percent_of_the_mean_size": 6}}, "explaining_quantities": {"about": "These are for the first supercell, and the charges that came out stable, except those whose energy is only an estimate. Each functional relaxes from the last one's structure, and stops once it's predicted to gain under 8 meV more (16 in r²SCAN, after its first step), so distances may be a few hundredths of an Å off its own minimum, or still the last one's. One k-point can split bonds that should be equal, by as much as 6% for a soft centre in a narrow gap, and so a splitting of that size doesn't show a real distortion. A guest's move off its site may be false too. Orbitals are Kohn–Sham ones at the supercell's one k-point, which misses the band edges, and count from that functional's own valence-band top with no correction for the cell's charge, so they aren't transition levels. The nearest atoms needn't all be bonded.", "host_band_edges_on_r²SCAN's_structure_with_the_mean_potentials_aligned": {"r²SCAN": {"valence_band_top_eV": 0.0, "conduction_band_bottom_eV": 2.14}, "HSE06": {"valence_band_top_eV": -0.37, "conduction_band_bottom_eV": 2.69}}, "host_static_permittivity_in_r²SCAN_principal_values": [16.8, 52.2, 52.2], "r²SCAN": {"moments_and_shares": "within VASP's atomic spheres", "nearest_atoms_of_the_replaced_atom_Å": {"O": [1.76]}, "by_charge": {"-1": {"nearest_atoms_Å": {"O": [1.96, 2.06, 2.06, 2.07, 2.08]}, "guest_off_its_site_Å": 0.11, "largest_move_of_a_host_atom_Å": 0.42, "percent_of_the_trapped_carrier_on_the_guest": 2}, "-2": {"no_atom_moved_in_this_functional": true, "nearest_atoms_Å": {"O": [1.95, 2.08, 2.08, 2.08, 2.1]}, "guest_off_its_site_Å": 0.16, "largest_move_of_a_host_atom_Å": 0.35, "the_cell's_moment_μB": 0, "highest_filled_orbital": {"eV": -0.47, "percent_on_the_guest": 0}, "lowest_empty_orbital": {"eV": 2.24, "percent_on_the_guest": 0}}}}, "HSE06": {"moments_and_shares": "Hirshfeld's and Voronoi's, in our DFT code", "nearest_atoms_of_the_replaced_atom_Å": {"O": [1.72, 1.98, 1.98, 1.98, 1.98]}, "by_charge": {"0": {"is_settled": false, "nearest_atoms_Å": {"O": [2.06, 2.08, 2.09, 2.18]}, "guest_off_its_site_Å": 0.12, "largest_move_of_a_host_atom_Å": 0.71, "the_cell's_moment_μB": 0, "highest_filled_orbital": {"eV": -0.62, "percent_on_the_guest": 0}, "lowest_empty_orbital": {"eV": 1.57, "percent_on_the_guest": 1}}, "-2": {"is_settled": false, "nearest_atoms_Å": {"O": [1.93, 2.1, 2.1, 2.1, 2.12]}, "guest_off_its_site_Å": 0.17, "largest_move_of_a_host_atom_Å": 0.38, "the_cell's_moment_μB": 0, "highest_filled_orbital": {"eV": -0.52, "percent_on_the_guest": 0}, "lowest_empty_orbital": {"eV": 3.23, "percent_on_the_guest": 0}}}}, "DD-RSH-CAM": {"moments_and_shares": "Hirshfeld's and Voronoi's, in our DFT code", "nearest_atoms_of_the_replaced_atom_Å": {"O": [1.71, 1.98, 1.98, 1.98, 1.98]}, "by_charge": {"0": {"nearest_atoms_Å": {"O": [1.98, 2.06, 2.07, 2.11, 2.2]}, "guest_off_its_site_Å": 0.14, "largest_move_of_a_host_atom_Å": 0.76, "the_cell's_moment_μB": 0, "highest_filled_orbital": {"eV": -0.62, "percent_on_the_guest": 0}, "lowest_empty_orbital": {"eV": 2.21, "percent_on_the_guest": 2}}, "-1": {"nearest_atoms_Å": {"O": [1.99, 2.08, 2.08, 2.09, 2.1]}, "guest_off_its_site_Å": 0.02, "largest_move_of_a_host_atom_Å": 0.34, "the_cell's_moment_μB": 1, "moment_on_the_guest_μB": 0.01, "highest_filled_orbital": {"eV": -0.52, "percent_on_the_guest": 0}, "lowest_empty_orbital": {"eV": 1.8, "percent_on_the_guest": 2}}, "-2": {"nearest_atoms_Å": {"O": [1.94, 2.12, 2.12, 2.12, 2.13]}, "guest_off_its_site_Å": 0.18, "largest_move_of_a_host_atom_Å": 0.41, "the_cell's_moment_μB": 0, "highest_filled_orbital": {"eV": -0.5, "percent_on_the_guest": 0}, "lowest_empty_orbital": {"eV": 3.98, "percent_on_the_guest": 0}}}}}, "structure": {"host": {"relaxed_in": "r²SCAN", "relaxed_by": "our DFT code", "cell": {"a": 3.842, "c": 4.483}, "sites": [["Pb", "1a", 0, 0, 0], ["Ti", "1b", 0.5, 0.5, 0.4515], ["O", "1b", 0.5, 0.5, 0.8398], ["O", "2c", 0.5, 0, 0.3487]], "starting_structure": "a measured one from the Crystallography Open Database"}, "defect_in_r²SCAN": {"supercell_vectors_Å": [[7.685, -3.842, 4.483], [3.842, 7.685, -4.483], [-3.842, 7.685, 4.483]], "the_16_nearest_atoms_from_the_guest_by_charge_Å": {"-1": [["O", -0.19, -0.2, 1.94], ["O", 1.99, 0.01, -0.54], ["O", -1.97, 0.02, -0.63], ["O", 0.0, -1.98, -0.62], ["O", 0.02, 2.01, -0.54], ["O", 0.03, 0.02, -2.92], ["Pb", 1.87, -1.85, -2.09], ["Pb", -1.85, 1.88, -2.1], ["Pb", 1.88, 1.89, -2.07], ["Pb", -1.85, -1.85, -2.14], ["Pb", 1.9, -1.9, 2.34], ["Pb", -1.89, 1.91, 2.34], ["Pb", -1.82, -1.85, 2.46], ["Pb", 1.94, 1.95, 2.35], ["Ti", -3.79, 0.01, -0.12], ["Ti", 0.01, -3.79, -0.1]], "-2": [["O", 0.01, 0.02, 1.95], ["O", 0.0, -1.98, -0.62], ["O", -1.98, 0.01, -0.63], ["O", 1.99, 0.01, -0.61], ["O", 0.01, 2.01, -0.62], ["O", 0.01, 0.01, -2.96], ["Pb", 1.87, -1.86, -2.14], ["Pb", -1.87, -1.86, -2.15], ["Pb", -1.86, 1.88, -2.14], ["Pb", 1.87, 1.89, -2.13], ["Pb", 1.84, 1.85, 2.26], ["Pb", -1.84, -1.84, 2.27], ["Pb", -1.84, 1.87, 2.27], ["Pb", 1.87, -1.84, 2.28], ["Ti", -3.83, 0.02, -0.17], ["Ti", 0.02, -3.83, -0.16]]}}}, "notes": {"on all the methods": ["Charges from 0 to −2 were calculated, in a supercell of 60 atoms whose images lie 9.7 Å apart. There, at one mean-value k-point, away from Γ, VASP relaxed 33 defect structures with PBEsol, and then, with r²SCAN, the best at each charge that the defect held. A relaxation stops, often at its first step in the second functional, once it is predicted to gain under 4 meV more in the first or 8 meV in the second (16 after its first step), and that gain is counted. One that runs out of steps may have up to 50 meV left. The size correction (after Kumagai and Oba) uses a static permittivity of 17 to 52 by axis. Of the structures in PBEsol, 20 began from random distortions, at charges of 0, −1 and −2. Where PBEsol left other forms near the best there, the lowest few were relaxed in r²SCAN too. That stage found no clearly lower state that is counted.", "Only the nearest neighbours are listed, so longer bonds may be left out.", "Every value leaves out spin–orbit coupling, which in r²SCAN narrows the host's gap by 0.02 eV (1%).", "The host was relaxed with its symmetry kept. On a coarser k-mesh that both codes took, VASP's gap with the supercell's PAW files differs from our DFT code's in HSE06 by −0.065 eV (−2.1%), and in DD-RSH-CAM by −0.062 eV (−1.7%). The conduction-band bottom is set by our DFT code's gap, so depths below it from VASP's cells would change by as much against VASP's own.", "DD-RSH-CAM's share of exact exchange comes from the electronic permittivity in r²SCAN, and wasn't made self-consistent. Fitted to the screening in the random-phase approximation on r²SCAN's bands, its inverse range is 1.40 Å⁻¹.", "The search can still miss a lower structure. In 91 settled defects of a random sample, twelve further random starting structures at each charge that they held lowered the least energy at some Fermi level by over 0.1 eV in 11, in r²SCAN's first supercell. The median of those falls was 0.4 eV (17% of the gap), and the largest 1.9 eV. Counting unstable charges too, 27 of 424 states fell by over 0.1 eV. This record's values include no such further random structures.", "To scale any error here, 0.1 eV is 3.3% of this crystal's gap in HSE06. The tests and other runs of ours that the methods' notes cite mostly used earlier builds of the programs."], "on r²SCAN": ["Aligned by the mean electrostatic potential, HSE06's valence-band top lies 0.37 eV below r²SCAN's, and its conduction-band bottom 0.55 eV above r²SCAN's, whose gap is 2.14 eV with the supercell's settings. Unless it is said below, a deep level stays put while those edges move, so its depth changes by that edge's shift.", "With r²SCAN, VASP also relaxed the states that are stable or nearly so in a larger supercell, of 115 atoms whose images lie 12.2 Å apart, and corrected them likewise. That changed their energies by −0.02 eV at −1 with the hole trapped and +0.04 eV at −2. The results include those changes, while the structures and the relaxation that follows a capture are the first cell's. Any other charge takes the change of the nearest one that was repeated without a trapped carrier. Counting from the valence-band top, the first cell alone gave (0/−1) not settled; (−1/−2) at 0.20 eV.", "The level (0/−1) isn't given: a further hole may well be held like the one before it, but this method can't show how deeply. At the level (−1/−2) the hole is localised on and around one O (one with 3 Pb, 1 Ti and 1 Zn neighbours). Its energy is taken from the orbital that it empties, in the distorted cell with that orbital filled, since r²SCAN would spread it out, and moves with the valence-band top from r²SCAN to HSE06. It isn't known whether the defect can turn positive.", "At a charge of −2, it has 5 O at 1.95 to 2.10 Å, where Ti had 5 O at 1.74 to 1.98 Å. At a charge of −1 the defect has the localised hole. 35% of its orbital is on one O, with 24% on one Pb nearby. The O's bond to Zn, of 1.95 Å, lengthens by 0.01 Å, its bond to Ti, of 2.32 Å, lengthens by 0.14 Å, and its 3 bonds to Pb, of 2.61 to 2.64 Å, change by between −0.27 and +0.45 Å. The O moves 0.35 Å relative to those neighbours.", "The following capture's numbers are only for information, and aren't settled, since the carrier is loosely trapped, and in an earlier test in GaN such a one's emission came out 0.8 eV too low, or 23% of its gap. At a charge of −1 the defect can capture an electron from the conduction-band bottom, which frees 2.80 eV. The atoms then move, by 3.7 amu^½ Å in mass-weighted distance, and give 0.78 eV to phonons, so the emission peaks at 2.01 eV. Of that relaxation, 0.29 eV is the correction for the cell's size, mostly for the ions' polarisation beyond it. The motion and its forces are only those within the cell. By the forces that set off that motion, the phonons' mean energy is 44 meV, and so the Huang–Rhys factor is 18. That makes the band 0.44 eV wide at half its height in the cold, and 0.53 eV at 300 K. The two states' parabolas cross 1.3 eV up, which is the classical barrier to capture without light. Any error in HSE06's gap passes into these energies.", "These further numbers aren't settled. A state at a charge of 0 isn't counted, since this method can't put a further, loosely held hole on the same footing as the trapped first one. If it is counted, then by r²SCAN's own states, at 0, −1 and −2, without the trapped one, (0/−2) lies 0.25 eV above the valence-band top, and the metastable (0/−1) lies 0.73 eV above the valence-band top. A carrier in a wide orbital is counted from its band edge there, and moves with it from r²SCAN to HSE06. The energy of so spread a hole depends on the cell. At its one k-point, the perfect crystal's highest filled level lies 0.51 eV below the valence-band top.", "These numbers aren't settled, and are only for information. With the Fermi level at the valence-band top, the formation energy came out at 2.57 eV or less at a charge of 0. A bound isn't a run's energy, but that of the next charge with a weakly bound carrier added.", "O₂ is taken as no richer than at 1000 K and 1 bar, and all else is at 0 K. With the Fermi level less than 1.64 eV below the conduction-band bottom its energy is below zero, so it would form until it had pushed the Fermi level back.", "At a charge of −1 the hole is no deeper than so loose a carrier can come out too deep, so it may not be localised at all. In GaN, two holes that spread as far over their neighbours as this one still came out about 0.2 eV too deep, or 6% of its gap, in the larger supercell. In such a compound of Pb and Ti, HSE06's gap may be too wide as well as too narrow, and the levels' depths err with it. The edges' error also passes into the formation energies of charged states, and of those with a shallow or localised carrier.", "The chemical potentials rest on energies at 0 K in r²SCAN, by our DFT code, of the elements, the host and any competing phases, each relaxed within its symmetry and searched for lower magnetic states in small cells. Those phases were picked from lists of known and predicted crystals by earlier calculations and learned potentials' estimates, so one may have been missed. Unmeasured cells that seem to be only the host with a little of the guest weren't counted."], "on HSE06": ["Our DFT code then relaxed the perfect cell and four of the defect's structures in HSE06, on the same lattice. The perfect cell's atoms moved by up to 0.04 Å, which gained 0.22 eV, and the defect's structures were given the same moves beforehand. The valence-band top and the gap of 3.12 eV are HSE06's by our DFT code for the crystal's own cell, whose atoms were relaxed likewise, but on a k-mesh and with its symmetry kept. That widened the gap by 0.06 eV.", "A carrier that is widely spread in r²SCAN isn't shown to be localised in the hybrid. In so small a cell such a hole's exchange with itself and the size correction tend to make its level too deep, and it may really be shallow. The levels beside a charge of 0 aren't settled.", "At each structure's end our DFT code searched for a lower electronic state, with the net spin free. The atoms were held in that search, so it can miss a state that is lower only once they have moved. For the states that count it found none more than 0.03 eV lower.", "With r²SCAN, VASP also relaxed the states that are stable or nearly so in a larger supercell, of 115 atoms whose images lie 12.2 Å apart, and corrected them likewise. That changed their energies by −0.02 eV at −1 and +0.04 eV at −2. HSE06 wasn't run in that cell, and its energies at those charges are given the same changes. Any other charge takes the change of the nearest one that was repeated without a trapped carrier. Where its own hole is spread and not trapped, that state takes the change of the one without it.", "As the Fermi level rises through the gap, the defect's charge seems to go from 0 to −2. (0/−2) isn't settled, and came out 0.23 eV above the valence-band top and 2.89 eV below the conduction-band bottom. It takes more than one electron at once (negative U), and there the charge −1 lies 0.11 eV higher. No positive state was found to be stable in the gap.", "Counting from the valence-band top, the study from r²SCAN's energies, in HSE06's gap of 3.06 eV on r²SCAN's structure, has (0/−1) not settled; (−1/−2) at 0.26 eV. That study's energy at a charge of −1 isn't plain r²SCAN's, whose self-interaction tends to spread a carrier. The trapped hole's energy is taken from its orbital, as calculated in the same structure without that carrier.", "At a charge of −2, it has 5 O at 1.93 to 2.12 Å, where Ti had 5 O at 1.70 to 1.98 Å.", "The defect's own relaxation in HSE06 gained 0.09 eV at 0, 0.04 eV at −1 and 0.02 eV at −2.", "The following capture's numbers are only for information, and aren't settled, since one of its two states isn't counted as stable. At a charge of 0 the defect can capture an electron from the conduction-band bottom, which frees 2.78 eV. Of that relaxation, 0.23 eV is the correction for the cell's size, mostly for the ions' polarisation beyond it. The motion and its forces are only those within the cell. By the forces that set off that motion, the phonons' mean energy is 51 meV, and so the Huang–Rhys factor is 25. That makes the band 0.60 eV wide at half its height in the cold, and 0.69 eV at 300 K. The two states' parabolas cross 0.46 eV up, which is the classical barrier to capture without light. Any error in HSE06's gap passes into these energies. This capture is at the level (0/−1), 0.34 eV above the valence-band top and 2.78 eV below the conduction-band bottom. That isn't among the levels above, since the state at a charge of −1 misses being stable by 0.11 eV where it comes nearest.", "No run was made at a positive charge, since the search stops where PBEsol shows no level of the defect's own for more holes, so such a state isn't ruled out.", "In such a compound of Pb and Ti, HSE06's gap may be too wide as well as too narrow, and the levels' depths err with it.", "This Zn has no valence electron left to give once the defect's charge is −2, so at 0 the further holes are on the host's atoms."], "on DD-RSH-CAM": ["Our DFT code then relaxed the perfect cell and four of the defect's structures in DD-RSH-CAM, on the same lattice. The perfect cell's atoms moved by up to 0.05 Å, which gained 0.43 eV, and the defect's structures were given the same moves beforehand. The valence-band top and the gap of 3.86 eV are DD-RSH-CAM's by our DFT code for the crystal's own cell, whose atoms were relaxed likewise, but on a k-mesh and with its symmetry kept. That widened the gap by 0.10 eV. DD-RSH-CAM's share of exact exchange falls from 100% at short range to 17% at long range, which is the inverse of the crystal's electronic permittivity, and is half way between at 0.3 Å. Where a band edge is made of d levels whose shell isn't full, DD-RSH-CAM's gap can be far too wide: by 1 to 3 eV in the monoxides from MnO to NiO (Liu et al., 2020, J. Phys.: Condens. Matter 32, 015502). In our tests it is 0.7 eV too wide in TiO₂, whose shell is empty, and in LiCoO₂, whose cobalt has no moment, it is 6.5 eV where HSE06 gives 4.2.", "At each structure's end our DFT code searched for a lower electronic state, with the net spin free. The atoms were held in that search, so it can miss a state that is lower only once they have moved. For the states that count it found none more than 0.03 eV lower.", "With r²SCAN, VASP also relaxed the states that are stable or nearly so in a larger supercell, of 115 atoms whose images lie 12.2 Å apart, and corrected them likewise. That changed their energies by −0.02 eV at −1 and +0.04 eV at −2. DD-RSH-CAM wasn't run in that cell, and its energies at those charges are given the same changes. Any other charge takes the change of the nearest one that was repeated without a trapped carrier. Where its own hole is spread and not trapped, that state takes the change of the one without it.", "As the Fermi level rises through the gap, the defect's charge goes from 0 to −1, then −2. (0/−1) lies 0.46 eV above the valence-band top and 3.40 eV below the conduction-band bottom. (−1/−2) lies 0.59 eV above the valence-band top and 3.27 eV below the conduction-band bottom. No positive state was found to be stable in the gap.", "Counting from the valence-band top, the study from r²SCAN's energies, in HSE06's gap of 3.1 eV, has (0/−1) not settled; (−1/−2) at 0.26 eV. That puts (−1/−2) 2.80 eV below HSE06's conduction-band bottom. That study's energy at a charge of −1 isn't plain r²SCAN's, whose self-interaction tends to spread a carrier. The trapped hole's energy is taken from its orbital, as calculated in the same structure without that carrier.", "At a charge of −2, it has 5 O at 1.94 to 2.13 Å, where Ti had 5 O at 1.69 to 1.98 Å. At a charge of −1, with one unpaired electron and 71% of the atoms' spin on one O, it has 5 O at 1.99 to 2.10 Å, where Ti had 5 O at 1.69 to 1.98 Å. At a charge of 0, it has 5 O at 1.98 to 2.20 Å, where Ti had 5 O at 1.69 to 1.98 Å, and one O atom has moved 0.8 Å off its site.", "The defect's own relaxation in DD-RSH-CAM gained 0.18 eV at 0, 0.12 eV at −1 and 0.06 eV at −2.", "At a charge of −1 the defect can capture an electron from the conduction-band bottom, which frees 3.27 eV. The atoms then move, by 4.1 amu^½ Å in mass-weighted distance, and give 0.96 eV to phonons, so the emission peaks at 2.31 eV. Of that relaxation, 0.34 eV is the correction for the cell's size, mostly for the ions' polarisation beyond it. The motion and its forces are only those within the cell. By the forces that set off that motion, the phonons' mean energy is 40 meV, and so the Huang–Rhys factor is 24. That makes the band 0.46 eV wide at half its height in the cold, and 0.57 eV at 300 K. The two states' parabolas cross 1.4 eV up, which is the classical barrier to capture without light. Any error in DD-RSH-CAM's gap passes into these energies. Stiff modes rule the phonons' mean energy, so the Huang–Rhys factor is a lower bound. This hybrid's light, as it's calculated here, wasn't checked against measurement.", "No run was made at a positive charge, since the search stops where PBEsol shows no level of the defect's own for more holes, so such a state isn't ruled out.", "The charge −1 is stable by only 0.06 eV, which is within this method's error, so it may not be stable at all.", "The search can miss holes that are trapped on separate anions, and the hybrid was given a further start for them only where its notes say so, on one choice of atoms. So a state with several holes may lie lower than any here, by some tenths of an eV or more, which would move or add levels on the valence band's side.", "This Zn has no valence electron left to give once the defect's charge is −2, so at 0 the further holes are on the host's atoms."]}, "run_times": ["HSE06 single point, with a search for lower states, in our DFT code, 2 runs (60 atoms): 468 to 646 s each on 8 vCPUs (Intel Xeon).", "HSE06 relaxation, with a search for lower states, in our DFT code, 5 runs (60 atoms): 222 to 983 s each on 8 vCPUs (AMD EPYC, Intel Xeon).", "HSE06 band edges of the host in our DFT code (5 atoms): 8 s on 16 vCPUs (AMD EPYC).", "HSE06 relaxation of the host's own cell in our DFT code (5 atoms): 46 s on 8 vCPUs (Intel Xeon).", "HSE06 band edges of the host in our DFT code (5 atoms): 23 s on 8 vCPUs (Intel Xeon).", "DD-RSH-CAM single point, with a search for lower states, in our DFT code, 2 runs (60 atoms): 231 to 418 s each on 8 vCPUs (AMD EPYC, Intel Xeon).", "DD-RSH-CAM relaxation, with a search for lower states, in our DFT code, 5 runs (60 atoms): 459 to 6,535 s each on 8 vCPUs (AMD EPYC, Intel Xeon).", "DD-RSH-CAM band edges of the host in our DFT code (5 atoms): 13 s on 16 vCPUs (AMD EPYC).", "DD-RSH-CAM relaxation of the host's own cell in our DFT code (5 atoms): 74 s on 8 vCPUs (Intel Xeon).", "DD-RSH-CAM band edges of the host in our DFT code (5 atoms): 29 s on 8 vCPUs (AMD EPYC).", "HSE06 single point of a reference in our DFT code, 2 runs (2 atoms): 28 to 37 s each on 8 vCPUs (AMD EPYC).", "r²SCAN single point, with a search for lower states, in our DFT code, 3 runs (60 atoms): 35 to 53 s each on 8 vCPUs (AMD EPYC, Intel Xeon).", "r²SCAN single point of a reference in our DFT code, 2 runs (2 atoms): 6 s each on 8 vCPUs (AMD EPYC)."]}